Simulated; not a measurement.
{"formula": "Zr10Sn3Sb3", "space_group": "P-62m", "property": "relaxed structure and formation energy", "method": {"name": "r²SCAN", "program": "dft", "known_error": "On alloys and other crystals with few anions or none in our tests, it missed measured formation enthalpies by 0.05 eV per atom and volumes by 1.5% on average. Its competing phases and elements may have used any of our builds. Put on one zero, their energies agreed within 0.13 meV per atom in nine of ten, but about one magnetic run in fifty ended in another state."}, "notes": ["A learned potential took the relaxation's first steps, and DFT finished it. No distortion of lower symmetry was looked for, except any that an order of spins or orbitals brings, so the crystal may be unstable against one.", "The values with spin–orbit coupling rest on a further run, with no atom moved. All the others leave it out.", "The hull is built from a list of measured and predicted phases of these elements, in the same method. Most of those were relaxed by a learned potential and then loosely by DFT, which in a few left the potential's cell as it was.", "In our tests the cohesive energies of 22 transition metals missed by 0.4 eV per atom on average, and a compound carries its elements' errors in proportion.", "The states at the Fermi level are averaged over about 0.1 eV.", "A label such as Zr1 counts that element's sites, in the structure's order.", "The formation energy is relative to ω-Zr (lower in r²SCAN than its usual form), grey Sn and rhombohedral Sb.", "Our list of phases has no other structure of this formula, so none was compared.", "r²SCAN puts grey tin, the reference for Sn, about 0.1 eV per atom too far below white tin, the metal (against the real difference in Mehl et al., arXiv:2010.07168). So a metal's formation energy can be about 0.1 eV too high for each Sn atom, as our fit to measured intermetallics also finds, with a wide scatter. That changes its energy above the hull only where elemental Sn is a competing phase."], "structure": {"cell": {"a": 8.508, "c": 5.778}, "sites": [["Zr", "3f", 0.2536, 0, 0], ["Zr", "3g", 0.7503, 0, 0.5], ["Zr", "4h", "1/3", "2/3", 0.2492], ["Sn", "3f", 0.6125, 0, 0], ["Sb", "3g", 0.3897, 0, 0.5]], "relaxed_in": "r²SCAN", "before_relaxation": {"source": "a calculated one from the Alexandria database", "space_group": "P-62m", "cell": {"a": 8.524, "c": 5.798}, "sites": [["Zr", "3f", 0.2527, 0, 0], ["Zr", "3g", 0.7521, 0, 0.5], ["Zr", "4h", "1/3", "2/3", 0.2492], ["Sn", "3f", 0.6115, 0, 0], ["Sb", "3g", 0.3907, 0, 0.5]]}}, "values": {"formation_energy_eV_per_atom": -0.712, "energy_above_hull_meV_per_atom": 10, "cohesive_energy_eV_per_atom": 5.36, "band_gap_eV": 0.0, "states_at_fermi_level_per_eV_per_atom": 0.61, "unenhanced_sommerfeld_coefficient_mJ_per_K2_per_mol_of_atoms": 1.44, "density_g_per_cm3": 7.49, "volume_Å3_per_atom": 22.64, "magnetic_order": "none", "formation_energy_with_spin_orbit_eV_per_atom": -0.713, "band_gap_with_spin_orbit_eV": 0.0, "states_at_fermi_level_with_spin_orbit_per_eV_per_atom": 0.62, "dimensions_of_bonding": 3, "is_polar": false, "nearest_neighbours_Å": {"Zr–Zr": 2.88, "Zr–Sn": 2.9, "Zr–Sb": 2.91}, "neighbours": {"Zr1": "3 Sn (2 at 2.90 and 1 at 3.05 Å), 2 Sb at 3.11 Å and 10 Zr (4 at 3.54, 4 at 3.60 and 2 at 3.74 Å)", "Zr2": "3 Sb (2 at 2.91 and 1 at 3.07 Å), 2 Sn at 3.12 Å and 10 Zr (4 at 3.56, 4 at 3.60 and 2 at 3.68 Å)", "Zr3": "8 Zr (2 at 2.88 to 2.90 and 6 at 3.54 to 3.56 Å), 3 Sb at 3.00 Å and 3 Sn at 3.00 Å", "Sn": "9 Zr at 2.90 to 3.12 Å and 2 Sb at 3.46 Å", "Sb": "9 Zr at 2.91 to 3.11 Å and 2 Sn at 3.46 Å"}, "lowest_mixture_of_other_formulas": [{"formula": "Zr10Sn4Sb3", "space_group": "C2/m", "share_of_atoms": 0.398, "formation_energy_eV_per_atom": -0.758, "structure_is_from": "our own calculations"}, {"formula": "Zr2Sb", "space_group": "I4/mmm", "share_of_atoms": 0.352, "formation_energy_eV_per_atom": -0.745, "structure_is_from": "the Materials Project"}, {"formula": "Zr5Sn3", "space_group": "P6_3/mcm", "share_of_atoms": 0.25, "formation_energy_eV_per_atom": -0.633, "structure_is_from": "the Materials Project"}], "energy_above_that_mixture_meV_per_atom": 10}, "notes_on_the_results": {"notes": ["The relaxed crystal is itself among the listed phases, one from Alexandria.", "No lower state came from starting with parallel or opposed spins."]}, "run_times": {"relaxation_and_ground_state": ["The learned potential PET-MAD, first guess at the structure, which DFT may not use (16 atoms): 12 s on 4 vCPUs (AMD EPYC).", "r²SCAN single point, 11 runs: from 11 s (16 atoms, 96 k-points, light settings) to 3.8 min (32 atoms, 48 k-points, spin-polarised, light settings) on 4 vCPUs, summing to 12 min.", "r²SCAN relaxation (16 atoms, 175 k-points, 5 steps): 13 s on 16 vCPUs (AMD EPYC).", "r²SCAN single point with band energies (16 atoms, 175 k-points, bands at 78 k-points): 1.8 min on 4 vCPUs (Intel Xeon).", "r²SCAN single point with density of states (16 atoms, 80 k-points, 640-point k-mesh for the density of states): 9 s on 16 vCPUs (AMD EPYC).", "r²SCAN+SOC single point with density of states (16 atoms, 80 k-points, 640-point k-mesh for the density of states): 2.0 min on 16 vCPUs (AMD EPYC).", "Together these used 92 vCPU-minutes."]}}